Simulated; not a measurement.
{"material": "amorphous Ge₂₈Si₁₀Se₆₂", "family": "selector and phase-change alloys", "design": {"base": "Se", "second": "Ge", "second_percent": 28, "third": "Si", "third_percent": 10, "fourth": null, "fourth_percent": 0}, "nominal_atomic_percent": {"Ge": 28.0, "Se": 62.0, "Si": 10.0}, "method": "One cell of this glass, which learned potentials quenched from the melt and DFT then relaxed. One cell's values scatter about the glass's. The melts were cooled under a load, which was chosen to bring six trial glasses near their measured densities. So fast a quench leaves more disorder than a real glass has, and the composition may really crystallise or unmix. VASP then calculated the cells in r²SCAN+rVV10 at one k-point, without spin. A cell counts as relaxed if no force is over 0.15 eV/Å. A learned potential proposes how the ions follow a strain or a field, and directions in which it slides are pinned. That can leave one cell's modulus a fifth too high. The moduli are Voigt's averages, an upper bound. Neighbours are counted within 0.4 Å of the sum of their covalent radii but not across four-membered rings, and their means are over the atoms. The mean bond length averages each kind of bond's median. The formation energy is from the elements' crystals and molecules, whose runs had their own cutoff and k-meshes, with no correction. The electrons' responses are plain r²SCAN's. The spectrum is of independent electrons on a finer mesh, with the empty bands raised by HSE06's shift. Tauc's line is fitted where α is 100,000 to 400,000 per cm. The index is at 1550 nm, from that spectrum alone. The index leaves out the defects' absorption, below the Tauc gap or under 0.25 eV in r²SCAN. A nearly gapless cell's index can be a fifth from the others'.", "check_against_measurements": {"summary": "Against measurements on chalcogenide films and glasses, this method's mean error, and its root-mean-square error in a change, were: density 3% low and 4% (32 cases, and 1 with no value); Young's modulus 14% low and 20% (32 cases); index 7% high and 11% (18 cases); dielectric constant κ 4% high and 24% (8 cases, and 2 with no value); Tauc gap 22% low and 29% (27 cases). Over amorphous materials of all sorts, they were 1% high and 2% for 50 bond lengths, and 1% high and 13% for 53 coordination numbers. Between like materials the Tauc gap did no better than predicting no change. There were too few cases to judge dielectric constant κ. No formation energy or thermal conductivity was compared.", "properties": {"density": {"bar": "met", "least_change_taken_as_resolved": "10%"}, "Young's modulus": {"bar": "missed, with an error in a change of 20%, against a bar of 13% and 44% for predicting no change", "least_change_taken_as_resolved": "22%"}, "refractive index": {"bar": "missed, with an error in a change of 11%, against a bar of 3.5% and 22% for predicting no change", "least_change_taken_as_resolved": "13%"}, "mean bond length": {"bar": "missed, with an error in a change of 2.7% among films, against a bar of 2% and 22% for predicting no change", "least_change_taken_as_resolved": "4%"}, "mean coordination number": {"bar": "missed, with an error in a change of 13% (15% among films), against a bar of 10% and 69% for predicting no change", "least_change_taken_as_resolved": "17%"}}, "failed": {"Tauc gap, between like materials": "an error in a change of 29%, against a bar of 9% and 24% for predicting no change"}}, "atoms_in_the_cell": {"Ge": 28, "Se": 62, "Si": 10}, "density_g_per_cm3": 4.178, "youngs_modulus_gpa": 21.615, "mean_coordination": 2.72, "mean_bond_length_angstrom": 2.375, "formation_energy_ev_per_atom": -0.247, "static_dielectric_constant": 11.521, "refractive_index": 2.616, "tauc_gap_ev": 1.429, "bulk_modulus_gpa": 16.842, "shear_modulus_gpa": 8.403, "electronic_dielectric_constant": 6.677, "hse06_gap_between_levels_at_gamma_ev": 1.631, "failures": [], "structure_from_the_learned_potential": {"cubic_cell_side_angstrom": 14.2, "positions_angstrom": {"Ge": [[7.514, 14.123, 1.716], [4.194, 13.15, 11.923], [6.447, 6.919, 2.504], [4.271, 11.994, 5.093], [7.568, 3.284, 4.71], [7.437, 3.559, 10.283], [6.818, 1.332, 13.202], [7.837, 7.043, 4.588], [0.039, 0.936, 2.517], [0.73, 6.588, 7.759], [12.818, 1.341, 8.678], [0.13, 13.994, 12.845], [12.7, 4.68, 6.713], [6.206, 0.137, 5.259], [0.468, 7.223, 14.036], [10.185, 6.129, 4.472], [10.192, 2.042, 11.435], [1.75, 9.684, 6.335], [1.349, 4.182, 12.163], [3.442, 8.601, 4.259], [1.347, 3.751, 0.916], [12.384, 7.665, 2.367], [13.292, 10.609, 0.289], [11.906, 1.384, 4.81], [4.903, 10.114, 10.6], [12.619, 11.822, 3.539], [9.011, 12.765, 12.663], [13.051, 11.457, 7.377]], "Se": [[0.559, 6.389, 11.811], [3.716, 0.916, 8.371], [3.684, 8.315, 6.583], [6.395, 8.602, 0.846], [13.677, 2.441, 6.698], [2.591, 0.764, 12.163], [9.579, 8.634, 10.064], [1.14, 9.072, 4.104], [9.139, 5.159, 9.837], [12.048, 10.913, 9.529], [0.35, 11.239, 12.286], [4.196, 14.155, 4.05], [3.716, 12.056, 9.906], [8.168, 0.687, 3.948], [6.619, 1.999, 6.789], [12.503, 8.18, 13.958], [8.49, 12.112, 9.052], [0.598, 13.396, 0.995], [3.183, 4.223, 13.668], [5.424, 3.323, 3.504], [11.122, 14.109, 7.77], [10.94, 11.489, 5.6], [5.392, 4.374, 9.258], [6.271, 14.178, 11.338], [1.992, 2.352, 2.694], [12.426, 2.42, 2.592], [6.316, 6.818, 11.687], [10.56, 10.934, 13.656], [5.465, 0.819, 0.894], [7.914, 9.242, 5.509], [6.803, 10.488, 12.025], [6.136, 9.336, 8.736], [11.029, 13.786, 11.49], [6.798, 5.113, 1.034], [12.736, 5.895, 8.685], [0.532, 5.851, 1.783], [11.466, 7.867, 5.511], [6.522, 5.821, 6.192], [8.534, 1.62, 9.598], [3.209, 8.72, 11.48], [0.114, 9.201, 7.883], [1.905, 9.005, 0.629], [10.507, 4.187, 5.805], [0.396, 14.064, 9.361], [4.053, 6.451, 3.249], [0.082, 5.809, 5.428], [12.188, 2.883, 10.28], [1.655, 3.556, 9.881], [2.315, 11.975, 6.423], [10.78, 5.814, 2.228], [9.007, 0.826, 0.027], [10.124, 9.375, 2.529], [6.245, 12.29, 6.41], [13.981, 2.917, 13.483], [7.565, 11.762, 1.596], [6.712, 3.58, 12.57], [9.425, 6.839, 13.289], [4.666, 10.403, 3.345], [10.963, 13.234, 2.328], [3.87, 11.743, 13.833], [13.871, 13.846, 4.543], [3.218, 4.118, 6.369]], "Si": [[7.225, 6.847, 13.797], [9.851, 11.456, 1.547], [2.069, 1.323, 9.935], [8.559, 6.888, 11.18], [4.652, 2.907, 7.73], [10.666, 12.663, 9.5], [10.086, 9.53, 4.86], [4.804, 4.934, 4.941], [2.347, 10.256, 12.959], [7.871, 10.099, 10.031]]}}, "structure_relaxed_by_dft": {"cubic_cell_side_angstrom": 14.204, "positions_angstrom": {"Ge": [[6.948, 0.15, 2.157], [4.122, 13.12, 11.805], [6.721, 7.509, 2.372], [4.467, 11.742, 4.879], [7.793, 3.115, 5.131], [7.317, 3.524, 10.434], [6.66, 1.149, 13.154], [7.791, 7.168, 4.609], [0.108, 1.003, 2.511], [0.817, 6.748, 7.555], [12.719, 1.458, 8.722], [0.133, 14.042, 12.83], [12.763, 4.763, 6.675], [6.459, 0.028, 5.588], [0.311, 7.21, 13.951], [10.102, 6.218, 4.604], [10.208, 2.03, 11.675], [1.862, 9.959, 6.025], [1.163, 4.207, 12.044], [3.459, 8.124, 4.057], [1.331, 3.729, 0.81], [12.392, 7.611, 2.476], [13.074, 10.722, 0.374], [12.014, 1.403, 4.825], [4.809, 10.12, 10.46], [12.605, 11.881, 3.62], [8.971, 12.771, 12.557], [13.18, 11.619, 7.341]], "Se": [[0.18, 6.345, 11.738], [3.419, 0.882, 8.24], [3.71, 8.471, 6.387], [7.906, 8.683, 0.69], [13.702, 2.508, 6.76], [2.571, 0.798, 12.105], [9.611, 8.661, 10.303], [1.428, 9.324, 3.746], [8.721, 5.198, 9.412], [12.183, 10.998, 9.494], [0.217, 11.183, 12.347], [4.789, 14.156, 3.926], [3.606, 12.05, 9.756], [8.557, 0.737, 4.756], [6.583, 1.97, 7.158], [12.376, 8.254, 14.08], [8.579, 12.063, 9.043], [0.575, 13.448, 0.994], [3.049, 4.334, 13.48], [5.804, 3.269, 3.634], [11.013, 0.051, 7.815], [10.976, 11.631, 5.75], [5.07, 4.042, 9.748], [6.165, 14.183, 11.143], [2.106, 2.378, 2.559], [12.533, 2.532, 2.65], [6.413, 6.927, 11.816], [10.472, 11.076, 13.85], [5.023, 0.677, 0.52], [8.003, 9.358, 5.578], [6.628, 10.575, 11.95], [6.182, 9.257, 8.719], [11.091, 13.796, 11.523], [6.47, 5.5, 1.105], [12.883, 6.011, 8.63], [0.37, 5.786, 1.66], [11.51, 7.903, 5.59], [6.28, 6.131, 6.165], [8.476, 1.553, 9.901], [3.06, 8.71, 11.216], [0.114, 9.348, 7.479], [2.029, 8.713, 0.411], [10.531, 4.252, 5.909], [0.195, 14.111, 9.479], [3.425, 5.835, 3.417], [0.164, 5.781, 5.316], [12.054, 3.014, 10.282], [1.473, 3.55, 9.788], [2.394, 12.193, 6.296], [10.662, 5.884, 2.336], [8.783, 0.515, 14.108], [10.473, 9.671, 2.719], [6.127, 12.266, 6.71], [13.929, 2.83, 13.425], [7.52, 11.82, 2.092], [6.914, 3.49, 12.784], [9.61, 6.036, 12.937], [5.039, 9.159, 2.644], [11.042, 13.398, 2.439], [3.781, 11.645, 13.683], [14.007, 13.982, 4.558], [3.328, 4.036, 6.439]], "Si": [[7.601, 6.742, 13.776], [9.728, 11.698, 1.762], [1.944, 1.321, 9.907], [8.544, 6.744, 11.043], [4.594, 2.832, 7.899], [10.737, 12.704, 9.505], [10.181, 9.65, 5.002], [4.848, 4.85, 4.905], [2.244, 10.154, 12.839], [7.855, 10.095, 10.061]]}}, "run_times": ["melt and quench on a learned NEP in LAMMPS, and an anneal on PET-MAD-S 1.6, 6 runs (100 atoms): 1,130 to 1,164 s each on 4 vCPUs (AMD EPYC).", "r²SCAN+rVV10 relaxation in VASP, 6 runs (100 atoms): 545 to 2,045 s each on 16 vCPUs (AMD EPYC, Intel Xeon).", "r²SCAN response to a field in VASP, 4 runs (100 atoms): 1,710 to 2,395 s each on 16 vCPUs (AMD EPYC).", "r²SCAN+rVV10 force constants in VASP, 4 runs (100 atoms): 532 to 574 s each on 16 vCPUs (AMD EPYC, Intel Xeon).", "r²SCAN+rVV10 elastic constants in VASP, 6 runs (100 atoms): 756 to 1,268 s each on 16 vCPUs (AMD EPYC, Intel Xeon).", "HSE06 levels in VASP, 4 runs (100 atoms): 161 to 268 s each on 16 vCPUs (AMD EPYC, Intel Xeon).", "r²SCAN optical spectrum in VASP, 4 runs (100 atoms): 432 to 585 s each on 16 vCPUs (AMD EPYC, Intel Xeon)."]}